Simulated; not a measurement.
{"formula": "Ba2CaUO6", "space_group": "C2/m", "property": "Bader charges", "method": {"name": "r²SCAN, with Bader's analysis of the density", "program": "our DFT code", "known_error": "In our tests on over 100 crystals, our DFT code's and VASP's mean charges of an element differed by 0.01 e in the median, and by about 0.3 e at most, in perchlorates, where our DFT code's match a calculation with all the electrons."}, "notes": ["A Bader charge is not an oxidation state: in a salt it's usually smaller, and in an alloy it also counts how the atoms share the space.", "Our own script averages the atoms' charges, and gives any maximum of the density on a bond between two like atoms of a non-metal or metalloid to those atoms.", "The values leave out spin–orbit coupling.", "The remaining notes are on the crystal's structure and ground state.", "Where empty 5f levels set the gap, that in r²SCAN can be far narrower than a hybrid functional's, and we haven't tested it against measurement.", "With spin–orbit coupling a gap in r²SCAN is usually too narrow, so it needn't be nearer the real one than the gap without."], "structure": {"cell": {"a": 10.617, "b": 6.117, "c": 6.193, "beta": 125.52}, "sites": [["Ba", "4i", 0.2502, 0, 0.7431], ["Ca", "2a", 0, 0, 0], ["U", "2d", 0, 0.5, 0.5], ["O", "4i", 0.2652, 0, 0.1902], ["O", "8j", 0.0413, 0.2621, 0.3063]], "relaxed_in": "r²SCAN", "starting_structure": "a calculated one from the Alexandria database"}, "values": {"mean_charges_e": {"Ba": 1.59, "Ca": 1.58, "U": 2.92, "O": -1.28}, "mean_basin_volumes_Å3": {"Ba": 24.0, "Ca": 11.4, "U": 13.8, "O": 15.1}}, "ground_state": {"method": "r²SCAN", "program": "our DFT code", "energy_above_hull_meV_per_atom": 0, "magnetic_order": "none"}, "run_times": {"this_property": ["Our DFT code, r²SCAN single point with Bader charges (10 atoms, 6×6×6 k-mesh): 32 s on 4 vCPUs (Intel Xeon)."]}}